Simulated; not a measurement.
{"step": "cyclo[CH2CH2CH2CH2CH2CH2CH2CH]* → cyclo[CH2CH2CH2CH2CH2CH2CHCH]* + H*", "face": "PtSi(011)", "about": "Part of a network of reactions for the thermal atomic layer deposition of PtSi on itself. The slab was cut from the crystal at rev-vdW-DF2's lattice (a = 5.657, b = 3.626, c = 5.967 Å), and is 8.2 Å thick, with its lowest 50% of atoms held and Si outermost. In rev-vdW-DF2 it had the lowest surface energy of 37 endings of 9 low-index faces that aren't polar, each in its smallest cell, at chemical potentials midway between those of the film's equilibria with its two neighbouring solids. In rev-vdW-DF2's tests of this slab with Cl, CO and an adatom, a finer k-mesh than the energies' moved an energy of adsorption by up to 0.02 eV (1.4%), and more held layers by 0.11 eV (9.7%), where the percentages are of those energies' mean size.", "method": "Plane-wave PAW DFT in our DFT code. rev-vdW-DF2 made the structures and vibrations, from starts that learned potentials proposed, and r²SCAN+rVV10, optB88-vdW and RPBE are single points on those structures. optB88-vdW is close kin to rev-vdW-DF2, so their agreement shows little, and RPBE has no dispersion, so it binds large fragments too weakly. A star marks what is adsorbed. Each fragment is alone in its cell on a clean face, where a film that grows is crowded and rough. Energies are electronic, with no zero-point energy unless they say so. The slab is Pt48Si48, with its lowest 48 atoms held, in a cell of 1.58 nm² by 27.5 Å, with a dipole correction. Its k-mesh is 2×2 shifted for structures and 2×2 shifted for energies, which are extrapolated from a Gaussian smearing of 0.2 eV. Each energy had a search for lower electronic states. rev-vdW-DF2's also tested for a magnet, and the other methods have spin only where it found one. Wavenumbers are with the slab held still, so by the reduced mass the stretch of a bond to one of its atoms is too low, by up to about half where that atom is much the lighter. Reactants and products are each at their lowest found, and apart, from runs that aren't among those timed here. Atoms count as bonded within 1.22 times the sum of their covalent radii plus 0.1 Å, and hollows of different stacking aren't told apart.", "search": "The learned potential PET-MAD began 18 scans and 40 guesses with the bonds half made, and refined the lowest, which it also tried at 24 other places. Another learned potential climbed from 32 copies of the lowest tops. DFT tried 4 of the lowest paths, and a lower one may exist. Moves between sites and conformers are taken to be faster than the step. One calculator jumped between all these structures, which is the likely cause of any warning on its trajectory's energy.", "known_errors": ["Against 15 barriers of small molecules on Ru, Rh, Ir and NiAl, derived from measurements (three are those of functionals that match molecular beams, one of them RPBE), the mean absolute error was 0.41 eV (46% of the mean size) in rev-vdW-DF2, 0.50 (55%) in r²SCAN+rVV10, 0.35 (39%) in optB88-vdW and 0.16 (18%) in RPBE. On average rev-vdW-DF2 put the 7 from the gas 0.56 eV (77%) too low, the 5 splittings on the surface 0.29 eV (31%) too low and the 3 recombinations 0.28 eV (22%) too high. In rev-vdW-DF2, 29 differences between them of over 0.2 eV (0.87 on average) were 58% off, and 86% had the right sign. So rev-vdW-DF2 missed our pass mark (0.2 eV and 25%, with differences under 50% off and 85% right in sign). RPBE met it. Trends between faces are barely tested. No measured case had a halogen, a precursor or a large ligand, or was on Mo or a silicide.", "A random 162 steps were searched again on PET-MAD alone, about three times as hard and from another seed. In rev-vdW-DF2 its top was over 0.1 eV lower (about 14% of a typical barrier) in 24, and that much higher in 11. Only 10 of the lower ones were converged saddles that lead to the products, and those were at most 0.5 eV lower.", "As a test of the program alone, VASP made r²SCAN+rVV10 single points on the same structures for 1099 steps of smaller fragments without spin. Its barriers differed from our DFT code's by a mean 0.004 eV (0.6% of their mean size), and by at most 0.03."], "outcome": "The top is a saddle that was converged on DFT's forces, with a negative curvature along its mode. DFT relaxations from its two sides gave the structures before and after it. Those could stop at 0.05 eV/Å, so either may be a shelf and no true minimum.", "top_above_the_reactants_eV": {"rev-vdW-DF2": 1.19, "r²SCAN+rVV10": 1.2, "optB88-vdW": 1.2, "RPBE": 1.43, "range": "0.24 eV, 19% of their mean size (0.01 eV without RPBE)"}, "reaction_energy_eV": {"rev-vdW-DF2": -0.2, "r²SCAN+rVV10": -0.38, "optB88-vdW": -0.16, "RPBE": -0.3, "range": "0.22 eV, 85% of their mean size (0.22 eV without RPBE)", "signs": "agree"}, "rates": {"about": "By transition-state theory, at kT/h over the highest in free energy of the top and the two sides, with no tunnelling, diffusion or count of equivalent paths. Where two fragments meet, a constant is per site, and is to be multiplied by both coverages. The adsorbate's atoms vibrate harmonically on a rigid slab, with imaginary modes and those under 50 cm⁻¹ raised to that, which understates the entropy of what is loosely bound.", "°C": [200, 300, 400], "forward": {"rev-vdW-DF2_zero_point_change_to_the_top_eV": -0.19, "rev-vdW-DF2_prefactor_over_the_top_at_300_°C_per_s": "4.5e+12", "log10_rate_constant_per_s": {"rev-vdW-DF2": [1.9, 3.9, 5.2], "r²SCAN+rVV10": [1.7, 3.7, 5.1], "optB88-vdW": [1.8, 3.7, 5.1], "RPBE": [-0.7, 1.7, 3.4], "range": [2.6, 2.2, 1.8], "range_without_RPBE": [0.2, 0.2, 0.1]}}, "backward": {"rev-vdW-DF2_zero_point_change_to_the_top_eV": -0.08, "rev-vdW-DF2_prefactor_over_the_top_at_300_°C_per_s": "1.4e+13", "log10_rate_constant_per_s": {"rev-vdW-DF2": [-0.9, 1.6, 3.4], "r²SCAN+rVV10": [-2.9, 0.0, 2.0], "optB88-vdW": [-0.6, 1.9, 3.6], "RPBE": [-4.5, -1.4, 0.8], "range": [3.9, 3.3, 2.8], "range_without_RPBE": [2.3, 1.9, 1.6]}}}, "in_rev-vdW-DF2": {"apart": {"cyclo[CH2CH2CH2CH2CH2CH2CH2CH]*": "C to 1 Si", "cyclo[CH2CH2CH2CH2CH2CH2CHCH]*": "C to 1 Si (×2)", "H*": "H to 1 Si"}, "along_the_path": {"before": {"eV_against_the_top_on_the_structures_mesh": -1.14, "parting_C3–H4_Å": 1.11, "bonded": "C to 1 Si"}, "top": {"eV_against_the_top_on_the_structures_mesh": 0.0, "parting_C3–H4_Å": 1.89, "bonded": "C to 1 Si; H to 1 Si"}, "after": {"eV_against_the_top_on_the_structures_mesh": -0.26, "parting_C3–H4_Å": 3.16, "bonded": "C to 1 Si; H to 1 Si"}}, "at_the_top": {"bonds_to_the_slab_Å": {"C1–Si(s)": [2.04], "H4–Si(s)": [1.57]}, "own_bonds_Å": {"C1–C3": 1.44, "C3–C6": 1.5, "C6–C9": 1.54, "C9–C12": 1.52, "C12–C15": 1.54, "C15–C18": 1.53, "C1–C21": 1.54, "C18–C21": 1.53}, "bader_charge_e": -0.71, "bader_charges_e": {"C1": -0.47, "C3": -0.03, "C6": 0.05, "C9": 0.06, "C12": 0.03, "C15": 0.04, "C18": 0.04, "C21": 0.04}, "work_function_eV": {"clean": 5.07, "with_it": 4.3}, "largest_move_of_a_slab_atom_Å": 0.11, "wavenumbers_cm-1": "517i 48 61 88 103 135 178 192 224 282 302 347 376 437 497 513 588 696 710 748 796 805 843 863 871 938 952 974 993 1025 1060 1087 1092 1128 1156 1173 1198 1239 1249 1260 1267 1301 1316 1331 1333 1343 1354 1373 1416 1418 1424 1429 1434 1442 1647 2823 2874 2887 2895 2901 2916 2921 2942 2944 2954 2955 2961 2979 3050", "structure_Å": "C1 0.00 0.00 1.99; H2 1.08 0.25 1.90; C3 -0.06 -1.35 2.51; H4 -0.86 -2.64 1.39; H5 0.81 -1.97 2.28; C6 -0.89 -1.73 3.69; H7 -0.87 -0.88 4.40; H8 -0.41 -2.58 4.20; C9 -2.37 -2.10 3.44; H10 -2.85 -2.23 4.43; H11 -2.40 -3.08 2.94; C12 -3.16 -1.08 2.62; H13 -2.77 -1.05 1.59; H14 -4.19 -1.46 2.52; C15 -3.18 0.35 3.19; H16 -2.99 0.34 4.28; H17 -4.20 0.76 3.07; C18 -2.23 1.34 2.50; H19 -2.48 2.36 2.84; H20 -2.46 1.34 1.42; C21 -0.73 1.16 2.69; H22 -0.24 2.08 2.33; H23 -0.50 1.10 3.77; Si(s) -0.07 0.19 -0.04; Si(s) -1.21 -3.02 -0.09"}}, "run_times": ["a search for a fragment's poses with the learned potential PET-MAD (119 atoms): 743 s on 16 vCPUs (AMD EPYC).", "a search for a step's saddles with the learned potential PET-MAD (119 atoms): 2,100 s on 16 vCPUs (AMD EPYC).", "rev-vdW-DF2 search for a saddle and its ends in our DFT code, with the learned potential PET-MAD choosing the steps, 2 runs (119 atoms): 554 to 1,079 s each on 16 vCPUs (AMD EPYC).", "rev-vdW-DF2 relaxation of a slab in our DFT code (96 atoms): 43 s on 16 vCPUs (AMD EPYC).", "rev-vdW-DF2 single point on a slab in our DFT code, with a search for lower electronic states, 3 runs (96 to 119 atoms): 36 to 832 s each on 16 vCPUs (AMD EPYC, Intel Xeon).", "r²SCAN+rVV10 single point on a slab in our DFT code, with a search for lower electronic states, 2 runs (96 to 119 atoms): 139 to 224 s each on 16 vCPUs (AMD EPYC, Intel Xeon).", "optB88-vdW single point on a slab in our DFT code, with a search for lower electronic states, 2 runs (96 to 119 atoms): 39 to 86 s each on 16 vCPUs (AMD EPYC, Intel Xeon).", "RPBE single point on a slab in our DFT code, with a search for lower electronic states, 2 runs (96 to 119 atoms): 25 to 47 s each on 16 vCPUs (AMD EPYC).", "searches for saddles and their ends with a learned potential, and not DFT (119 atoms): 9 s on one shared H100.", "rev-vdW-DF2 force constants of an adsorbate by finite differences in our DFT code, 4 runs (119 atoms): 830 to 1,012 s each on 16 vCPUs (AMD EPYC)."]}